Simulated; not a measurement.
{"formula": "YAu2Ge", "space_group": "Cmcm", "property": "Mössbauer parameters", "of": {"nucleus": "197Au"}, "method": {"name": "r²SCAN", "program": "dft", "known_error": "Those of linear gold(I) were 11 to 38% too small, and those of square-planar gold(III) up to 1.9 mm/s off, most of all where the measured one is near zero."}, "notes": ["Spin–orbit coupling is left out, which can move the gradients at and beside Au. In our tests it moved some heavy elements' by next to nothing, and Bi's in Bi₂Se₃ by over half.", "Where the asymmetry is near 1, the signs and Vzz's axis say little.", "The line was fitted to shifts from −1.47 to +2.45 mm/s, so one outside that range may be further off."], "caution": "The crystal's structure or ground state is in some doubt; see the notes after the results.", "structure": {"cell": {"a": 4.183, "b": 10.563, "c": 7.184}, "sites": [["Y", "4c", 0, 0.0672, 0.25], ["Au", "8f", 0, 0.3715, 0.051], ["Ge", "4c", 0, 0.7795, 0.25]], "relaxed_in": "r²SCAN", "starting_structure": "a calculated one from the Alexandria database"}, "values": {"sites": {"Au": {"isomer_shift_mm_per_s": null, "quadrupole_splitting_mm_per_s": 1.26, "Vzz_1e21_V_per_m2": 10.5, "asymmetry": 0.92, "Vzz_axis": "along a"}}}, "ground_state": {"method": "r²SCAN", "program": "dft", "energy_above_hull_meV_per_atom": 31, "magnetic_order": "none"}, "notes_on_the_results": {"notes": ["The parameters are for atoms at rest. Velocities are for the γ ray of 77.3 keV. The splitting has the sign of eQVzz, for the ground level's tabulated quadrupole moment Q of +547 mb (Stone, IAEA, INDC(NDS)-0833, 2021).", "At Au the isomer shift comes out as +2.82 mm/s.", "By Löwdin's projections in the DFT code, Au's d orbitals hold 9.61 electrons, and dxy + dx²−y² − (dxz + dyz)/2 − dz² is +0.02, with z along the axis of Vzz. These counts move charge from anions to cations, so they compare only between sites with like neighbours, and to about 0.03 electron. A positive imbalance makes Vzz more positive, but uneven p orbitals, which aren't counted, often outweigh it.", "The isomer shift is against a source in Pt, from the density at the nucleus by a straight line that is fitted to the measured shifts of 12 sites. It misses those by nearly a fifth of their range, so the shift isn't given as a value.", "The remaining notes are on the crystal's structure and ground state.", "The crystal lies 31 meV per atom above another structure of this formula, one built by analogy with a form of CaAu₂Ge, in space group Pnma."]}, "run_times": {"this_property": ["r²SCAN single point with electric field gradients (8 atoms, 2,520 k-points): 2.2 min on 4 vCPUs (Intel Xeon).", "r²SCAN single point with electric field gradients on a coarser k-mesh as a check (8 atoms, 1,344 k-points): 90 s on 4 vCPUs (Intel Xeon).", "r²SCAN single point (8 atoms, 576 k-points): 25 s on 4 vCPUs (AMD EPYC).", "Together these used 17 vCPU-minutes."]}}